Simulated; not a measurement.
{"formula": "Rb3EuF6", "space_group": "R-3m", "property": "band gap", "method": {"name": "HSE06, without phonons or spin–orbit coupling", "program": "dft", "known_error": "We have no test on trivalent europium, whose empty 4f level may set the gap, and in our tests on three chalcogenides of divalent europium, whose gaps start from 4f levels, HSE06 was 1 to 1.5 eV narrower than the measured gap."}, "notes": ["The least direct gap is taken within one spin.", "HSE06 with spin–orbit coupling isn't set up here for magnets.", "Spin–orbit coupling, which is left out, splits a partly filled f shell, and may change this gap markedly.", "Coordinates of k are in the reciprocal axes of the conventional cell.", "The remaining notes are on the crystal's structure and ground state.", "r²SCAN puts Eu's filled 4f levels too high, which narrows the gap of a compound of divalent Eu or closes it, and its volume can be 5% too small. It also binds trivalent Eu too weakly, by about 0.6 eV for each Eu atom beyond its usual error, in our test against measurement.", "r²SCAN can choose the wrong magnetic order, or give one to a crystal that really has none."], "caution": "The crystal's structure or ground state is in some doubt; see the notes after the results.", "structure": {"cell": {"a": 6.567, "c": 18.866}, "sites": [["Rb", "3a", 0, 0, 0], ["Rb", "6c", 0, 0, 0.2136], ["Eu", "3b", 0, 0, 0.5], ["F", "18h", 0.1655, 0.8345, 0.5626]], "relaxed_in": "r²SCAN", "starting_structure": "a calculated one from the Materials Project"}, "values": {"band_gap_eV": 5.29, "gap_type": "indirect, but nearly direct", "valence_top_at": "Γ", "conduction_bottom_at": "zone-boundary point k = (0, 0, 1.5)", "least_direct_gap_eV": 5.31, "least_direct_gap_at": "Γ", "band_gap_with_spin_orbit_eV": null}, "ground_state": {"method": "r²SCAN", "program": "dft", "energy_above_hull_meV_per_atom": 62, "band_gap_eV": 0.99, "magnetic_order": "ferromagnetic", "kind_of_order_is_decided_in_this_method": false}, "notes_on_the_results": {"notes": ["Both edges belong to the majority spin.", "The remaining notes are on the crystal's structure and ground state.", "The crystal's relaxation moved far from the starting structure.", "The crystal's relaxation began in space group Fm-3m with 10 atoms in the primitive cell, and didn't keep that symmetry.", "Another structure of this formula, one from Alexandria in space group C2/m, lies 29 meV per atom below the crystal.", "Its Eu has a moment of about 6 μB, which marks it as trivalent, or nearly so. The real trivalent ion has no moment in its ground state, since its orbital moment, which is left out here, cancels its spin. r²SCAN also puts its one empty majority-spin 4f level at or just above the Fermi level, which closes any real gap or makes it far too narrow.", "The magnetic order is undecided, since the lowest states are too close to rank with confidence."]}, "run_times": {"this_property": ["HSE06 single point with band energies (10 atoms, 50 k-points, bands at 2 k-points, spin-polarised): 43 s on 16 vCPUs (Intel Xeon)."]}}